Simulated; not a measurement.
{"formula": "AgRu(SO4)2", "space_group": "C2/m", "property": "surface energy and band edges", "of": {"face": "(1 0 -1)", "termination": "O, with 3 O at 0.10 Å beneath it as cut"}, "method": {"name": "r²SCAN on a slab, with HSE06 for the band edges that are marked so", "program": "dft", "known_error": "Magnets with a gap are untested, and on ten faces of other crystals ionisation energies were on average 0.8 eV too low in r²SCAN and 0.4 eV off in HSE06, and up to 1.7 and 1.1 too low."}, "notes": ["The slab was started in the crystal's magnetic order, and no other was tried at the face.", "The moments are sizes, for each element's outermost atoms, however deep those lie. Each is within a sphere whose radius is about 0.4 of its atom's shortest bond, so a change in that bond at the face changes the value by that alone.", "The cut breaks 7.1 Ag–O (2.58 Å) and 3.5 Ru–O (2.06 Å) bonds per nm², for the two new faces together.", "The slab's atoms weren't shaken in DFT, so any distortion that orders the orbitals at the face may have been missed. In our tests with a U on six faces whose ions have a choice of orbitals, shaking lowered two surface energies, by 12 and 23%.", "The slab is bare and stoichiometric. A learned potential (PET-OMat) chose its cut and starting positions, from which r²SCAN relaxed it, with its middle held. A reconstruction may have been missed.", "The remaining notes are on the crystal's structure and ground state.", "r²SCAN can choose the wrong magnetic order, or give one to a crystal that really has none."], "caution": "The crystal's structure or ground state is in some doubt; see the notes after the results.", "structure": {"cell": {"a": 8.05, "b": 5.175, "c": 7.312, "beta": 89.38}, "sites": [["Ag", "2a", 0, 0, 0], ["Ru", "2c", 0, 0, 0.5], ["S", "4i", 0.3619, 0, 0.2859], ["O", "4i", 0.252, 0, 0.4476], ["O", "4i", 0.2829, 0, 0.1099], ["O", "8j", 0.0248, 0.2666, 0.7026]], "relaxed_in": "r²SCAN", "starting_structure": "a calculated one, made by putting other elements into a structure from the Materials Project or the Crystallography Open Database and relaxing it with the learned potential PET-OMat", "slab": {"atoms": 144, "thickness_A": 16.1, "surface_cell": {"a": 10.35, "b": 12.1, "gamma": 115.3}}}, "values": {"surface_energy_J_per_m2": 0.46, "ionisation_energy_eV": 6.41, "electron_affinity_eV": 5.67, "ionisation_energy_hse06_eV": 7.52, "electron_affinity_hse06_eV": 5.13, "gap_at_face_eV": 0.74, "tensile_surface_stress_averaged_over_directions_N_per_m": 0.9, "outer_atoms_move_out_from_slab_middle_A": {"O": 0.2}, "moment_within_spheres_of_topmost_atoms_μB": {"Ru": 0.59}, "their_moment_within_spheres_in_the_crystal_μB": {"Ru": 0.62}}, "ground_state": {"method": "r²SCAN", "program": "dft", "energy_above_hull_meV_per_atom": 0, "magnetic_order": "antiferromagnetic"}, "notes_on_the_results": {"notes": ["The remaining notes are on the crystal's structure and ground state.", "Without a U, the gap in r²SCAN of a compound with moments on an open d shell can be several times too narrow.", "The ground state leaves out spin–orbit coupling, which is strong on Ru, and can change or remove the moments, and with them the order and any gap."]}, "run_times": {"this_property": ["The learned potential PET-OMat, first guess at the structure, which DFT may not use (24 atoms): 13 s on 4 vCPUs (AMD EPYC).", "The learned potential PET-OMat, screening and relaxations of candidate slabs, 4 runs: from 1.9 min (at most 96 atoms, 1 face) to 14 min (at most 96 atoms, 11 faces) on 16 vCPUs, summing to 24 min.", "r²SCAN relaxation in a fixed cell (96 atoms, 9 k-points, spin-polarised, cell with vacuum, 15 steps): 5.9 min on 16 vCPUs (AMD EPYC).", "r²SCAN single point, 2 runs (spin-polarised): 12 s (24 atoms, 117 k-points) and 76 s (96 atoms, 9 k-points, cell with vacuum) on 16 vCPUs (AMD EPYC).", "r²SCAN single point (48 atoms, 45 k-points, spin-polarised): 67 s on 4 vCPUs (AMD EPYC 9R45).", "r²SCAN relaxation in a fixed cell, 6 runs (spin-polarised, cell with vacuum): from 3.2 min (96 atoms, 6 k-points, 8 steps) to 7.2 min (72 atoms, 40 k-points, 7 steps) on 16 vCPUs (AMD EPYC), summing to 33 min.", "r²SCAN single point, 9 runs (spin-polarised): from 67 s (96 atoms, 4 k-points, cell with vacuum) to 9.2 min (72 atoms, 96 k-points, cell with vacuum) on 16 vCPUs (AMD EPYC), summing to 33 min.", "r²SCAN single point with band energies, 4 runs (spin-polarised): from 8 s (24 atoms, 30 k-points, bands at 1 k-point) to 7.2 min (144 atoms, 9 k-points, bands at 14 k-points, cell with vacuum) on 16 vCPUs (AMD EPYC), summing to 11 min.", "HSE06 single point with band energies (24 atoms, 30 k-points, bands at 2 k-points, spin-polarised): 62 s on 16 vCPUs (AMD EPYC).", "HSE06 single point, 3 runs (spin-polarised, cell with vacuum): from 6.7 min to 18 min (both of those: 96 atoms, 4 k-points) on 16 vCPUs (AMD EPYC), summing to 35 min.", "Together these used 39 vCPU-hours.", "These runs were for 3 cuts of its faces together."]}}